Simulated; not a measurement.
{"formula": "Na2CaPuBr8", "space_group": "P2/m", "property": "relaxed structure and formation energy", "method": {"name": "r²SCAN+rVV10", "program": "dft", "known_error": "On compounds of Pa to Cm in our tests, with or without rVV10, it missed over 50 measured formation enthalpies by 0.07 to 0.08 eV per atom and 147 volumes by 2.2% on average."}, "notes": ["A learned potential took the relaxation's first steps, and DFT finished it. No distortion of lower symmetry was looked for, except any that an order of spins or orbitals brings, so the crystal may be unstable against one.", "The values with spin–orbit coupling rest on a further run, with no atom moved and the spins started along c. All the others leave it out. With Pa to Cm we haven't tested the coupling's effect on the formation energy against measurement, and it can differ much between functionals and between programs.", "The hull is built from a list of measured and predicted phases of these elements, in the same method. Most of those were relaxed by a learned potential and then loosely by DFT, which in a few left the potential's cell as it was.", "In our tests the cohesive energies of Th to Cm missed by up to 1 eV per atom.", "The density takes Pu's mass number as 244.", "A label such as Br1 counts that element's sites, in the structure's order.", "The formation energy is relative to bcc Na, fcc Ca, distorted δ-Pu (not its usual form, antiferromagnetic in r²SCAN+rVV10, unlike the real metal) and solid Br₂.", "Our list of phases has no other structure of this formula, so none was compared.", "A partly filled 5f shell has several states in r²SCAN, and a calculation can end in one that is up to 0.1 eV per atom above the lowest, with another gap and another ranking of the magnetic orders.", "The moments on plutonium are the spins alone, without the orbital moment, which opposes the spin and is usually as large or larger. The real moments on plutonium, and their order, may be quite different, or they may vanish.", "Plutonium has no stable isotope, so this crystal is radioactive.", "r²SCAN+rVV10 can choose the wrong magnetic order, or give one to a crystal that really has none."], "caution": "Some of these results are doubtful; see the notes after them.", "structure": {"cell": {"a": 6.463, "b": 8.614, "c": 6.908, "beta": 91.98}, "sites": [["Na", "2i", 0, 0.2382, 0], ["Ca", "1g", 0.5, 0, 0.5], ["Pu", "1h", 0.5, 0.5, 0.5], ["Br", "2m", 0.2435, 0, 0.1692], ["Br", "2n", 0.2515, 0.5, 0.1691], ["Br", "4o", 0.2621, 0.2637, 0.6503]], "relaxed_in": "r²SCAN+rVV10", "before_relaxation": {"source": "a calculated one from the Alexandria database", "space_group": "P2/m", "cell": {"a": 6.796, "b": 8.729, "c": 7.098, "beta": 94.27}, "sites": [["Na", "2i", 0, 0.237, 0], ["Ca", "1g", 0.5, 0, 0.5], ["Pu", "1h", 0.5, 0.5, 0.5], ["Br", "2m", 0.2372, 0, 0.1761], ["Br", "2n", 0.2455, 0.5, 0.178], ["Br", "4o", 0.2796, 0.2672, 0.6519]]}}, "values": {"formation_energy_eV_per_atom": -1.798, "energy_above_hull_meV_per_atom": 37, "cohesive_energy_eV_per_atom": 3.47, "band_gap_eV": 0.55, "gap_is_direct": false, "least_direct_gap_eV": 0.56, "density_g_per_cm3": 4.19, "volume_Å3_per_atom": 32.03, "magnetic_order": "ferromagnetic", "kind_of_order_is_decided_in_this_method": false, "net_moment_μB_per_formula_unit": 4.0, "formation_energy_with_spin_orbit_eV_per_atom": -1.805, "band_gap_with_spin_orbit_eV": 0.69, "dimensions_of_bonding": 3, "is_polar": false, "nearest_neighbours_Å": {"Pu–Br": 2.75, "Ca–Br": 2.78, "Na–Br": 2.82}, "neighbours": {"Na": "6 Br (2 at 2.82, 2 at 2.99 and 2 at 3.01 Å) [NaBr₆ octahedron, angles 82 to 96°]", "Ca": "6 Br (2 at 2.78 and 4 at 2.95 Å) [CaBr₆ octahedron, angles 79 to 101°]", "Pu": "6 Br (2 at 2.75 and 4 at 2.77 Å) [PuBr₆ octahedron, angles 86 to 94°]", "Br1": "1 Ca at 2.78 Å and 2 Na at 2.82 Å", "Br2": "1 Pu at 2.75 Å and 2 Na at 2.99 Å", "Br3": "1 Pu at 2.77 Å, 1 Ca at 2.95 Å and 1 Na at 3.01 Å"}, "lowest_mixture_of_other_formulas": [{"formula": "Na2PuBr6", "space_group": "Pnnm", "share_of_atoms": 0.75, "formation_energy_eV_per_atom": -1.68, "structure_is_from": "Alexandria"}, {"formula": "CaBr2", "space_group": "R-3m", "share_of_atoms": 0.25, "formation_energy_eV_per_atom": -2.298, "structure_is_from": "Alexandria"}], "energy_above_that_mixture_meV_per_atom": 37}, "notes_on_the_results": {"notes": ["The lowest orders that were compared lie within 1 meV per magnetic atom of each other, so in this method the crystal would order only below about 10 K, if at all, unless other pairs of spins couple more strongly.", "Through its 6 Br, Na shares edges with 2 Na, and corners with 4 Ca and 4 Pu. Through its 6 Br, Ca shares edges with 2 Pu, and corners with 8 Na. Through its 6 Br, Pu shares edges with 2 Ca, and corners with 8 Na.", "The CaBr₂ in the mixture lies 7 meV per atom below a measured form, which is in space group Pnnm (COD 4031227).", "The magnetic order is undecided, since the lowest states are too close to rank with confidence.", "The band gap is indirect, from the zone-boundary point k = (0.5, 0, 0) to a point near k = (0.28, 0, 0.25). Both edges of the gap belong to the majority spin. The least direct gap within one spin lies at the zone-boundary point k = (0.5, 0, 0). r²SCAN puts the filled 5f levels of plutonium too high and the empty ones too low, so the real gap may be much wider than r²SCAN's, as it was by 1.5 to 2 eV in our tests of three dioxides. Here k is in the reciprocal axes of the conventional cell.", "Spin–orbit coupling changes the gap by at most a third, and on average narrows the direct gaps by under a third of the least one, so the bands are taken not to be inverted by it."]}, "run_times": {"relaxation_and_ground_state": ["The learned potential PET-OMat, first guess at the structure, which DFT may not use (12 atoms): 11 s on 4 vCPUs (AMD EPYC).", "r²SCAN+rVV10 single point (12 atoms, 24 k-points, spin-polarised): 2.5 min on 4 vCPUs (Intel Xeon).", "r²SCAN+rVV10 single point, 17 runs (spin-polarised): from 23 s (12 atoms, 60 k-points, light settings) to 2.1 min (24 atoms, 60 k-points) on 16 vCPUs (Intel Xeon), summing to 16 min.", "r²SCAN+rVV10 relaxation (12 atoms, 48 k-points, spin-polarised, 8 steps): 3.1 min on 16 vCPUs (Intel Xeon).", "r²SCAN+rVV10 single point with band energies, 4 runs (12 atoms, spin-polarised): from 39 s (36 k-points, bands at 18 k-points) to 1.9 min (120 k-points, bands at 129 k-points) on 16 vCPUs, summing to 4.8 min.", "r²SCAN+rVV10+SOC single point with band energies, 2 runs (12 atoms, 36 k-points): 2.5 min (bands at 18 k-points) and 4.7 min (with a search for the band edges over many further k-points) on 16 vCPUs.", "Together these used 8.4 vCPU-hours."]}}